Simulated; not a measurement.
{"formula": "Sc3NiRh2In3", "space_group": "P-62m", "property": "electric field gradients and quadrupole couplings", "method": {"name": "r²SCAN", "program": "our DFT code", "known_error": "In our tests on 74 crystals, 83 quadrupole couplings of various elements lay typically 10% from the measured ones, and within 25% four times in five, though small ones can be far off."}, "notes": ["The gradients are for atoms at rest. Vzz is the tensor's principal value of largest size. A coupling is the size of eQVzz/h, for the isotope's tabulated quadrupole moment Q (Stone, IAEA, INDC(NDS)-0833, 2021).", "Spin–orbit coupling is left out, which can move the gradients at and beside In. In our tests it moved some heavy elements' by next to nothing, and Bi's in Bi₂Se₃ by over half.", "The gradient at Ni is less sure than the known error says. In our repeats of gradients over 0.3 × 10²¹ V/m² that passed our other checks, our DFT code's and VASP's sizes differed by over a quarter at 17 of 48 sites of Ni and 12 of 44 of Ir, against 4% of all others."], "caution": "Some of these results are doubtful; see the notes after them.", "structure": {"cell": {"a": 7.458, "c": 3.422}, "sites": [["Sc", "3f", 0.4048, 0, 0], ["Ni", "1a", 0, 0, 0], ["Rh", "2d", "1/3", "2/3", 0.5], ["In", "3g", 0.7401, 0, 0.5]], "relaxed_in": "r²SCAN", "starting_structure": "a calculated one from the Alexandria database"}, "values": {"sites": {"Sc": {"Vzz_1e21_V_per_m2": 2.08, "asymmetry": 0.14, "isotope": "45Sc", "quadrupole_coupling_size_MHz": 11.1, "highest_NQR_line_MHz": 2.37}, "Ni": {"Vzz_1e21_V_per_m2": 3.37, "asymmetry": 0.0, "isotope": "61Ni", "quadrupole_coupling_size_MHz": 13.2, "highest_NQR_line_MHz": 6.6}, "Rh": {"Vzz_1e21_V_per_m2": 9.41, "asymmetry": 0.0}, "In": {"Vzz_1e21_V_per_m2": 6.06, "asymmetry": 0.37, "Vzz_axis": "along c", "isotope": "115In", "quadrupole_coupling_size_MHz": 113, "highest_NQR_line_MHz": 18.6}}}, "ground_state": {"method": "r²SCAN", "program": "our DFT code", "energy_above_hull_meV_per_atom": 32, "magnetic_order": "none"}, "notes_on_the_results": {"notes": ["By Löwdin's projections, In's p orbital along the axis of Vzz holds 0.79 electrons, and the two across it 0.86 each on average. These counts move charge from anions to cations, so they compare only between sites with like neighbours, and to about 0.03 electron. In our tests an imbalance of under 0.2 electron followed the gradient poorly.", "At Sc, Ni and Rh, a coarser mesh of k-points may change the gradient by up to a quarter, or by 0.04 × 10²¹ V/m² where it is small."]}, "run_times": {"this_property": ["Our DFT code, r²SCAN single point with electric field gradients (9 atoms, 2,904 k-points): 23 s on 16 vCPUs (AMD EPYC).", "Our DFT code, r²SCAN single point with electric field gradients (9 atoms, 1,539 k-points): 42 s on 4 vCPUs (AMD EPYC).", "Our DFT code, r²SCAN single point (9 atoms, 735 k-points): 36 s on 4 vCPUs (AMD EPYC).", "Together these used 11 vCPU-minutes."]}}